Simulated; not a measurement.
{"formula": "Ti2CTe2", "space_group": "P-3m1", "property": "plasma frequency and Fermi velocity", "method": {"name": "r²SCAN+rVV10", "program": "The DFT code and BoltzTraP2 26.3.1", "known_error": "In our tests on 28 metals, its plasma frequencies missed the measured ones by 13% in the median and were mostly too high, most of all in the magnets Fe and FeSn, at 1.7 and 2.6 times the measured."}, "notes": ["BoltzTraP2 interpolated the bands from 275 irreducible k-points. The sums over the Fermi surface are at 300 K, without spin–orbit coupling. The plasma frequency is Drude's, unscreened. All electrons are taken to have one mean free path λ, which isn't calculated. Correlations that make electrons heavier are left out."], "structure": {"cell": {"a": 3.31, "c": 9.965}, "sites": [["Ti", "2d", "1/3", "2/3", 0.1098], ["C", "1a", 0, 0, 0], ["Te", "2d", "1/3", "2/3", 0.6834]], "relaxed_in": "r²SCAN+rVV10", "starting_structure": "a calculated one from the Alexandria database"}, "values": {"plasma_frequency_eV": 3.84, "rms_fermi_velocity_1e5_m_per_s": 3.55, "resistivity_times_mean_free_path_1e-16_ohm_m2": 12.7, "lowest_plasma_frequency_eV": 1.66, "highest_plasma_frequency_eV": 4.56, "resistivity_times_mean_free_path_along_best_axis_1e-16_ohm_m2": 9.35, "resistivity_times_mean_free_path_along_worst_axis_1e-16_ohm_m2": 44.9}, "ground_state": {"method": "r²SCAN+rVV10", "program": "dft", "energy_above_hull_meV_per_atom": 133, "magnetic_order": "none"}, "notes_on_the_results": {"notes": ["The plasma frequency is 4.56 eV in the ab plane and 1.66 along c, with a root mean square of 3.84. On their own k-mesh, these sums have 0.85 states per eV and atom at the Fermi level.", "The resistivity times λ is 9.35 × 10⁻¹⁶ Ω m² in the ab plane and 44.9 along c, with a harmonic mean of 12.7."]}, "run_times": {"this_property": ["r²SCAN+rVV10 single point with band energies (5 atoms, 576 k-points, bands at 99 k-points): 12 s on 4 vCPUs (Intel Xeon).", "r²SCAN+rVV10 single point with band energies, 2 runs (5 atoms, 576 k-points): 7 s (bands at 320 k-points) and 9 s (bands at 275 k-points) on 16 vCPUs (Intel Xeon).", "BoltzTraP2, band interpolation and Boltzmann transport, 2 runs (5 atoms, 5 bands): 6 s (99 irreducible k-points) and 6 s (275 irreducible k-points) on 4 vCPUs (AMD EPYC).", "Together these used 5.9 vCPU-minutes."]}}